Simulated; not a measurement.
{"film": "amorphous In–Zn oxide (In:Zn = 5:1)", "defect": "one added Cl", "series": "Added Cl atoms in amorphous In–Zn oxide (In:Zn = 5:1), from site to site", "method": "Plane-wave PAW DFT in our DFT code, at the one k-point (¼, ¼, ¼) and at the film's own fixed lattice. r²SCAN found the structures, with the middle of a smooth cutoff at 330 eV in the searches and then at 540 eV. HSE06, DD-PBE0 and HISS are single points at those structures, at 510 eV. DD-PBE0 has 1/ε∞ = 0.244 of exact exchange, by the film's calculated ε∞, and HISS is a double range-separated hybrid. An even number of electrons was relaxed without spin, and then tested for a lower magnetic state in r²SCAN, but not in the hybrids. \"HSE06, relaxed\" is no single point, but has each structure converged again in HSE06. At each charge DFT relaxed starting structures about the site. Where a first round of those gave a form of the wanted sort, with an even number of electrons, a learned potential proposed more. The lowest form of that sort was taken, which needn't be the lowest in the cell. Where hops were searched, it then settled, step by step, into any lower minimum that it reaches with its charge kept, either over less than 0.2 eV or, if that minimum is no hop away, by a way no higher than its lowest hop. The film wasn't annealed about it. Only the ion Cl⁻ was searched, between the film's atoms or in the place of an O that it pushes out. The first starts lay within about 3.5 Å of the chosen O, and were followed wherever they relaxed to. A formation energy has the Fermi level at the same method's conduction edge, counts Cl from ½Cl₂ at rest, and has Kumagai and Oba's correction for a charge's images. The edges are from a 2×2×2 mesh through Γ. Electrons that spread over more than a quarter of the atoms are the band's, and give no value. Atoms' charges and spins, lengths and harmonic wavenumbers are r²SCAN's, the last with all but the defect's own atoms held. A free energy adds the ideal gases, those atoms' modes and an O₂'s spin states, less the chosen O's three modes for each O of the film that those atoms include or replace, and no other change in the film's vibrations or edges. To see whether the glass itself had relaxed, each of r²SCAN's forms was undone and relaxed, which can miss a gain. A form one hop away wasn't, and may include one. It's the end of a hop that was recorded, and others may end lower. In, Ga and Zn count as bonded to O, F or N within 2.65, 2.35 and 2.5 Å, and to Cl within 0.35 more. Two anions are bonded within 2.1 Å, or 2.3 with Cl. A metal's count of O leaves out an added O₂. Its bond to O is broken or made if it passes that length by 0.15 Å on both sides. Coordinates are in Å from the middle of the defect's anions, or from the O that has most of a lone hole, as are a form's distances to the chosen site and to other forms. The film's change leaves out any atom that is added or taken out, with its bonds.", "film's_making": "The film is modelled by 7 cubic, periodic and stoichiometric cells of 174 atoms, with no surface and no hydrogen of their own. A learned potential cooled each from a melt, at 30 K/ps from 1,900 to 700 K, at no pressure. Most compositions were cooled more slowly, but those like this one then tend to crystallise. 1 more of this film's cells was dropped for beginning to crystallise. r²SCAN relaxed the cells to zero pressure, though a cube keeps a shear stress of about 1 GPa, and aged them: it put a vacancy (neutral, and +2) or a proton at each O, or a hydride beside each metal atom, relaxed, undid that and relaxed again, and kept any form that was over 0.04 eV lower with no O–O or metal–metal bond. A wider search can still find lower ones. A sputtered or ALD film isn't made so, and its structure may differ.", "known_errors": "At 30 sites of ten such defects in three compositions, r²SCAN's search was repeated with up to twice the starts and other random shakes. Of their 55 forms, 51 kept their energy within 0.05 eV. The other four differed by 0.3 to 0.5 eV (20 to 35% of r²SCAN's mean gap), two each way, so a search can miss a lower form. In cells four times as large, relaxed again in r²SCAN at the lower cutoff and with no new search, 55 formation energies moved by 0.13 eV, and 39 levels by 0.12 (root mean squares; both about 9% of that gap). Those of charged added O, of two holes and of two trapped electrons moved by up to 0.5. At the same structures, 16 r²SCAN levels differed in VASP by 0.04 eV, and 47 formation energies by 0.08 (root mean squares; 3 and 6% of that gap).", "lab_check": "No energy or level of this defect in an amorphous film was compared with a measurement, so those and their trends with composition are unchecked. In crystals, the enthalpies of making ZnCl₂, GaCl₃ and InCl₃ from their metals' oxides and Cl₂, with O₂ given off, were compared with measured ones, at 298 K and with r²SCAN's harmonic modes. HSE06's were 0.06 eV off for each Cl (a root mean square; 25% of these small enthalpies), within our bar of 0.2 eV, r²SCAN's 28%, DD-PBE0's 24% and HISS's 9%. HSE06's changes between metals were off by 12% of the measured changes, within our bar of 50%. None has dispersion, which would lower these open crystals, so errors may cancel there. HSE06's gap of amorphous InGaZnO₄ is 21% under measured ones, and DD-PBE0's and HISS's are 8 to 9% over.", "cell": {"atoms": "In60 Zn12 O102", "side_Å": 13.26, "film's_density_g/cm³": 6.63}, "site": "cell 7, site 101, an O that was chosen at random, apart from its cell's others", "cell's_gap_eV": {"r²SCAN": 0.7, "HSE06": 1.76, "DD-PBE0": 2.39, "HISS": 2.64, "HSE06, relaxed": 1.83}, "calculated_static_permittivity_in_the_correction": 15.4, "charges": [{"charge": "−1", "starting_structures": "54", "it_is": "a chloride ion", "its_anions": [{"atom": "Cl", "its_metals_(and_how_many_O_each_has)": "In at 2.45 Å (5 O), In at 2.56 Å (4 O)", "Bader_charge_e": -0.65}], "from_the_chosen_site_Å": 5.74, "film's_change": {"furthest_move": "O by 0.54 Å", "move_over_0.5_Å": "1 O"}, "atoms_within_3.5_Å_xyz": "Cl 0.00 0.00 0.00; In -0.88 0.19 2.28; In 2.38 -0.38 -0.87; O -0.61 -2.21 -1.37; O 2.03 1.71 -0.92; O -1.25 1.15 -2.39; O -2.66 0.65 1.16; O 0.81 1.67 2.39; In 0.11 2.63 -1.56; In -2.82 1.08 -0.91; O 0.67 -1.25 2.84; O 2.20 -2.48 -0.48; Zn -2.44 -2.25 -0.91", "its_own_atoms'_wavenumbers_cm⁻¹": [303, 204, 155], "formation_energy_eV": {"r²SCAN": -0.36, "HSE06": -0.27, "DD-PBE0": -0.56, "HISS": -0.97, "HSE06, relaxed": -0.3}, "of_which_the_images'_correction_in_r²SCAN_eV": 0.09, "to_add_for_a_free_energy_eV": {"against": "1 bar of Cl₂", "100 °C": 0.35}}], "note_on_the_runs": "A run of rough relaxations has up to four, with the time of all and the steps of the longest.", "run_times": ["rough r²SCAN relaxations of a search, in our DFT code, 16 runs (174 to 175 atoms): 114 to 2,461 s each on 4 vCPUs (AMD EPYC, Intel Xeon).", "relaxations with a learned potential, and not DFT (175 atoms): 7 s on one shared H100.", "r²SCAN relaxation and single point, in our DFT code (175 atoms): 1,255 s on 8 vCPUs (Intel Xeon).", "single points in HSE06, DD-PBE0, HISS, with the search for lower states, in our DFT code (175 atoms): 41 s on one H100.", "HSE06 relaxation and single point, in our DFT code (175 atoms): 27 s on one H100.", "r²SCAN force constants by finite differences, in our DFT code, 2 runs (174 to 175 atoms): 252 to 473 s each on 8 vCPUs (AMD EPYC, Intel Xeon).", "the molecule Cl₂ in each method, with its modes, in our DFT code (2 atoms): 284 s on 8 vCPUs (AMD EPYC 9755).", "rough r²SCAN relaxations of a search, in our DFT code (174 atoms): 8 s on one H200.", "r²SCAN relaxation and single point, in our DFT code (174 atoms): 17 s on one H200.", "single points in HSE06, DD-PBE0, HISS, with the search for lower states, in our DFT code (174 atoms): 43 s on one H200.", "HSE06 relaxation and single point, in our DFT code (174 atoms): 25 s on one H200.", "single points in r²SCAN, HSE06, DD-PBE0, HISS, with the search for lower states, in our DFT code (174 atoms): 135 s on one H200.", "single points in HSE06, with the search for lower states, in our DFT code (174 atoms): 39 s on one H200."]}